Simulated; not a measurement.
{"film": "amorphous In–Ga–Zn oxide (In:Ga:Zn = 1:1:4)", "defect": "one N in place of an O", "series": "N atoms in place of O in amorphous In–Ga–Zn oxide (In:Ga:Zn = 1:1:4), from site to site", "method": "Plane-wave PAW DFT in our DFT code, at the one k-point (¼, ¼, ¼) and at the film's own fixed lattice. r²SCAN found the structures, with the middle of a smooth cutoff at 330 eV in the searches and then at 540 eV. HSE06, DD-PBE0 and HISS are single points at those structures, at 510 eV. DD-PBE0 has 1/ε∞ = 0.272 of exact exchange, by the film's calculated ε∞, and HISS is a double range-separated hybrid. An even number of electrons was relaxed without spin, and then tested for a lower magnetic state in r²SCAN, but not in the hybrids. \"HSE06, relaxed\" is no single point, but has each structure converged again in HSE06. At each charge DFT relaxed starting structures about the site. Where a first round of those gave a form of the wanted sort, with an even number of electrons, a learned potential proposed more. The lowest form of that sort was taken, which needn't be the lowest in the cell. Where hops were searched, it then settled, step by step, into any lower minimum that it reaches with its charge kept, either over less than 0.2 eV or, if that minimum is no hop away, by a way no higher than its lowest hop. The film wasn't annealed about it. At −1 it's the ion N³⁻ at the chosen O's site, or within 2.5 Å of it. At 0 that N has one hole, and at +1 it's bonded to a neighbouring O, wherever the two then lie. A lone N with two holes, or one that is bonded to several O, wasn't searched. A single hole counts as trapped if two atoms have at least 0.45 of its spin in r²SCAN, by Hirshfeld's moments. r²SCAN tends to spread a hole, and to distort the film too little about it. It may find none where a hybrid would, and the hybrids' single points may bind one too weakly. That, or a missed form, would make the correlation energy U too low. A formation energy has the Fermi level at the same method's conduction edge, counts N from ½N₂ and O from ½O₂ at rest, and has Kumagai and Oba's correction for a charge's images. A level (q/q′) is the Fermi level at which those charges' lowest forms tie. Unless they say otherwise, levels are counted from the same method's conduction edge in the perfect cell, with its atoms at rest, so a positive one is in the band. The valence edge is that cell's highest filled level, and a level under it means that the holes would rather be in the band. Two charges' forms may lie at different places, and what is calculated from both then includes the energy of that move. The edges are from a 2×2×2 mesh through Γ. Electrons that spread over more than a quarter of the atoms are the band's, and give no value. Atoms' charges and spins, lengths and harmonic wavenumbers are r²SCAN's, the last with all but the defect's own atoms held. A free energy adds the ideal gases, those atoms' modes and an O₂'s spin states, less the chosen O's three modes for each O of the film that those atoms include or replace, and no other change in the film's vibrations or edges. To see whether the glass itself had relaxed, each of r²SCAN's forms was undone and relaxed, which can miss a gain. A form one hop away wasn't, and may include one. It's the end of a hop that was recorded, and others may end lower. In, Ga and Zn count as bonded to O, F or N within 2.65, 2.35 and 2.5 Å, and to Cl within 0.35 more. Two anions are bonded within 2.1 Å, or 2.3 with Cl. A metal's count of O leaves out an added O₂. Its bond to O is broken or made if it passes that length by 0.15 Å on both sides. Coordinates are in Å from the middle of the defect's anions, or from the O that has most of a lone hole, as are a form's distances to the chosen site and to other forms. The film's change leaves out any atom that is added or taken out, with its bonds.", "film's_making": "The film is modelled by 6 cubic, periodic and stoichiometric cells of 156 atoms, with no surface and no hydrogen of their own. A learned potential cooled each from a melt, at 10 K/ps from 1,900 to 700 K, at no pressure. 2 more of this film's cells were dropped for beginning to crystallise. r²SCAN relaxed the cells to zero pressure, though a cube keeps a shear stress of about 1 GPa, and aged them: it put a vacancy (neutral, and +2) or a proton at each O, or a hydride beside each metal atom, relaxed, undid that and relaxed again, and kept any form that was over 0.04 eV lower with no O–O or metal–metal bond. A wider search can still find lower ones. A sputtered or ALD film isn't made so, and its structure may differ.", "known_errors": "At 30 sites of ten such defects in three compositions, r²SCAN's search was repeated with up to twice the starts and other random shakes. Of their 55 forms, 51 kept their energy within 0.05 eV. The other four differed by 0.3 to 0.5 eV (20 to 35% of r²SCAN's mean gap), two each way, so a search can miss a lower form. In cells four times as large, relaxed again in r²SCAN at the lower cutoff and with no new search, 55 formation energies moved by 0.13 eV, and 39 levels by 0.12 (root mean squares; both about 9% of that gap). Those of charged added O, of two holes and of two trapped electrons moved by up to 0.5. At the same structures, 16 r²SCAN levels differed in VASP by 0.04 eV, and 47 formation energies by 0.08 (root mean squares; 3 and 6% of that gap). From each method's conduction edge, 27 two-electron levels of added O, and of N, F or Cl in an O's place, lay on average 0.60 eV higher in r²SCAN than in the RPA with G₀W₀'s edge, and 0.42 higher in HSE06 (20 and 14% of G₀W₀'s gap). DD-PBE0's and HISS's differed from the RPA's by 2 and 4% of it (root mean squares).", "lab_check": "No energy or level of this defect in an amorphous film was compared with a measurement, so those and their trends with composition are unchecked. In crystals, the enthalpies of making Zn₃N₂, GaN and InN from their metals' oxides and N₂, with O₂ given off, were compared with measured ones, at 298 K and with r²SCAN's harmonic modes. HSE06's were 8% too low (0.39 eV for each N; a root mean square), which misses our bar of 0.2 eV, DD-PBE0's 8%, r²SCAN's 6% and HISS's 3%. HSE06's changes between metals were off by 22% of the measured changes, within our bar of 50%. In crystalline ZnO, the (0/−1) level's depth under the conduction edge was compared with a measured optical threshold. HSE06's was 45% too shallow (0.95 eV), which misses our bar of 0.3 eV, r²SCAN's 72%, DD-PBE0's 30% and HISS's 27%, though a threshold can overstate a level's depth. There HSE06 puts most of the neutral form's hole on N, as is observed. The level's change between oxides is unchecked. HSE06's gap of amorphous InGaZnO₄ is 21% under measured ones, and DD-PBE0's and HISS's are 8 to 9% over.", "cell": {"atoms": "In12 Ga12 Zn48 O84", "side_Å": 12.55, "film's_density_g/cm³": 5.7}, "site": "cell 5, site 107 (InGaZn2), an O that was chosen at random, apart from its cell's others", "that_O_in_the_perfect_film": {"its_metals_(and_how_many_O_each_has)": "Ga at 1.84 Å (4 O), Zn at 1.99 Å (4 O), In at 2.18 Å (5 O), Zn at 2.25 Å (5 O)", "Bader_charge_e": -1.3, "electron's_potential_energy_over_the_mean_at_O_eV": -0.24, "atoms_within_3.5_Å_of_it_xyz": "O 0.00 0.00 0.00; Ga -0.35 1.80 -0.13; Zn 0.18 -0.40 1.94; In -0.92 -1.31 -1.48; Zn 2.16 -0.56 -0.21; O 0.95 -2.27 -1.07; O 2.13 -0.80 1.76; O -2.18 2.05 -0.10; O 2.61 1.21 -0.91; O 0.00 2.42 -1.86; O -0.59 -2.29 1.97; O 0.45 2.83 1.20; O -2.83 -0.48 -1.24; O -2.76 -0.15 1.75; Ga -3.23 0.58 0.16; O -0.58 -0.43 -3.30; O -0.58 0.76 3.26"}, "cell's_gap_eV": {"r²SCAN": 1.16, "HSE06": 2.33, "DD-PBE0": 3.24, "HISS": 3.21, "HSE06, relaxed": 2.36}, "calculated_static_permittivity_in_the_correction": 12.2, "charges": [{"charge": "+1", "starting_structures": "33, of which 1 shared their charge with a band, or had no bond to hold it", "it_is": "N bonded to an O", "bonds": ["O–N at 1.539 Å"], "its_anions": [{"atom": "O", "its_metals_(and_how_many_O_each_has)": "Ga at 1.90 Å (4 O), Zn at 2.00 Å (4 O)", "Bader_charge_e": -0.93}, {"atom": "N", "its_metals_(and_how_many_O_each_has)": "Ga at 1.95 Å (3 O), Zn at 1.98 Å (3 O), In at 2.22 Å (4 O)", "Bader_charge_e": -0.89}], "from_the_chosen_site_Å": 1.64, "film's_change": {"furthest_move": "O by 0.92 Å", "move_over_0.5_Å": "1 O", "bonds_made": "1 Zn–O"}, "atoms_within_3.5_Å_xyz": "O -0.69 -0.03 0.35; N 0.69 0.03 -0.35; Ga -1.83 0.78 -0.93; Zn 1.80 -0.27 1.26; Ga 0.93 1.91 -0.81; Zn -1.02 -1.83 1.14; In 0.49 -1.19 -2.19; O -0.88 2.34 -1.05; O 0.92 -2.23 1.36; O -1.47 -0.25 -2.35; O 0.89 0.86 2.54; In -1.25 0.98 2.79; O 1.83 2.92 0.47; O -1.17 -1.26 3.05", "its_own_atoms'_wavenumbers_cm⁻¹": [728, 645, 575, 563, 370, 276], "formation_energy_eV": {"r²SCAN": 5.69, "HSE06": 5.97, "DD-PBE0": 6.42, "HISS": 6.75, "HSE06, relaxed": 5.99}, "of_which_the_images'_correction_in_r²SCAN_eV": 0.11, "to_add_for_a_free_energy_eV": {"against": "1 bar of N₂ and 0.2 bar of O₂", "100 °C": -0.05}}, {"charge": "0", "starting_structures": "7, of which 1 shared their charge with a band, or had no bond to hold it", "its_anions": [{"atom": "N", "its_metals_(and_how_many_O_each_has)": "Ga at 1.88 Å (3 O), Zn at 1.94 Å (3 O), In at 2.16 Å (4 O)", "Bader_charge_e": -1.16, "spin": 0.75}], "atoms_with_at_least_0.1_of_the_hole's_spin": [{"atom": "N", "its_metals_(and_how_many_O_each_has)": "Ga at 1.88 Å (3 O), Zn at 1.94 Å (3 O), In at 2.16 Å (4 O)", "Bader_charge_e": -1.16, "spin": 0.75, "is_the_defect's_own_atom": true}], "from_the_chosen_site_Å": 0.24, "film's_change": {"furthest_move": "Zn by 0.25 Å"}, "atoms_within_3.5_Å_xyz": "N 0.00 0.00 0.00; Ga -0.18 1.86 -0.22; Zn 0.46 -0.36 1.85; In -0.72 -1.27 -1.58; Zn 2.61 -0.64 -0.27; O 1.23 -2.19 -1.15; O -2.01 2.14 -0.23; O -2.55 -0.10 1.61; O -0.35 -2.29 1.94; O 2.40 -0.79 1.68; O -2.66 -0.39 -1.43; Ga -3.03 0.63 0.02; O 0.21 2.47 -1.95; O 0.63 2.91 1.10; O 2.82 1.18 -0.95; O -0.35 0.78 3.18; O -0.36 -0.39 -3.40; In 0.66 -3.39 0.49", "formation_energy_eV": {"r²SCAN": 4.59, "HSE06": 4.7, "DD-PBE0": 4.71, "HISS": 4.79, "HSE06, relaxed": 4.7}}, {"charge": "−1", "starting_structures": "23", "it_is": "a nitride ion", "its_anions": [{"atom": "N", "its_metals_(and_how_many_O_each_has)": "Ga at 1.86 Å (3 O), Zn at 1.95 Å (3 O), Zn at 2.02 Å (3 O), In at 2.13 Å (4 O)", "Bader_charge_e": -1.56}], "from_the_chosen_site_Å": 0.19, "film's_change": {"furthest_move": "O by 0.53 Å", "move_over_0.5_Å": "1 O", "bonds_broken": "1 Zn–O"}, "atoms_within_3.5_Å_xyz": "N 0.00 0.00 0.00; Ga -0.44 1.81 -0.10; Zn 0.02 -0.30 1.92; Zn 2.00 -0.25 -0.07; In -1.05 -1.16 -1.44; O 2.06 -0.65 1.89; O 0.58 -2.53 -1.32; O 2.57 1.47 -0.80; O -0.73 -2.24 2.05; O -2.27 2.15 -0.05; O -0.12 2.55 -1.82; O 0.31 2.97 1.21; O -3.00 -0.30 -1.28; In 0.25 -3.32 0.54; O -0.75 -0.29 -3.29; Ga -3.35 0.70 0.18; O -2.95 -0.05 1.78; O -0.71 0.84 3.30", "its_own_atoms'_wavenumbers_cm⁻¹": [655, 624, 464], "highest_filled_Kohn–Sham_level,_where_it's_over_the_valence_edge_and_lies_at_the_defect,_from_the_conduction_edge_eV": {"HSE06": -1.9, "DD-PBE0": -2.79, "HISS": -2.68, "HSE06, relaxed": -1.96}, "formation_energy_eV": {"r²SCAN": 3.97, "HSE06": 3.69, "DD-PBE0": 3.33, "HISS": 3.49, "HSE06, relaxed": 3.66}, "of_which_the_images'_correction_in_r²SCAN_eV": 0.12, "to_add_for_a_free_energy_eV": {"against": "1 bar of N₂ and 0.2 bar of O₂", "100 °C": -0.05}}], "between_the_charges'_forms_in_r²SCAN_Å": {"+1 and 0": 1.4, "+1 and −1": 1.8, "0 and −1": 0.4}, "levels_from_the_conduction_edge_eV": {"(+1/−1)": {"r²SCAN": -0.86, "HSE06": -1.14, "DD-PBE0": -1.55, "HISS": -1.63, "HSE06, relaxed": -1.16}, "(+1/0)": {"r²SCAN": -1.09, "HSE06": -1.27, "DD-PBE0": -1.71, "HISS": -1.96, "HSE06, relaxed": -1.29}, "(0/−1)": {"r²SCAN": -0.63, "HSE06": -1.01, "DD-PBE0": -1.38, "HISS": -1.3, "HSE06, relaxed": -1.03}}, "those_levels_over_the_valence_edge_eV": {"(+1/−1)": {"r²SCAN": 0.3, "HSE06": 1.19, "DD-PBE0": 1.69, "HISS": 1.58, "HSE06, relaxed": 1.2}, "(+1/0)": {"r²SCAN": 0.07, "HSE06": 1.06, "DD-PBE0": 1.53, "HISS": 1.25, "HSE06, relaxed": 1.07}, "(0/−1)": {"r²SCAN": 0.53, "HSE06": 1.32, "DD-PBE0": 1.86, "HISS": 1.91, "HSE06, relaxed": 1.32}}, "correlation_energy_U,_the_second_electron's_level_less_the_first's_eV": {"r²SCAN": 0.47, "HSE06": 0.27, "DD-PBE0": 0.33, "HISS": 0.66, "HSE06, relaxed": 0.26}, "stablest_of_these_charges_at_the_conduction_edge,_before_any_hop": {"r²SCAN": "−1", "HSE06": "−1", "DD-PBE0": "−1", "HISS": "−1", "HSE06, relaxed": "−1"}, "those_methods_agree_on_it": true, "formation_energy_of_this_site's_bare_vacancy,_before_any_settling_elsewhere,_by_charge_eV": {"+2": {"r²SCAN": 4.0, "HSE06": 4.26, "DD-PBE0": 5.08, "HISS": 5.3, "HSE06, relaxed": 4.27}, "0": {"r²SCAN": 4.0, "HSE06": 3.84, "DD-PBE0": 3.91, "HISS": 4.35, "HSE06, relaxed": 3.84}}, "energy_of_filling_it_from_½N₂,_with_electrons_at_the_conduction_edge_eV": {"from charge 0 to −1": {"r²SCAN": -0.03, "HSE06": -0.15, "DD-PBE0": -0.58, "HISS": -0.86, "HSE06, relaxed": -0.18}, "from charge +2 to −1": {"r²SCAN": -0.03, "HSE06": -0.57, "DD-PBE0": -1.75, "HISS": -1.81, "HSE06, relaxed": -0.61}}, "note_on_the_runs": "A run of rough relaxations has up to four, with the time of all and the steps of the longest.", "run_times": ["rough r²SCAN relaxations of a search, in our DFT code, 26 runs (156 atoms): 64 to 1,965 s each on 4 vCPUs (AMD EPYC, Intel Xeon).", "relaxations with a learned potential, and not DFT, 2 runs (156 atoms): 4 to 5 s each on one shared H100.", "r²SCAN relaxation and single point, in our DFT code, 3 runs (156 atoms): 166 to 188 s each on 8 vCPUs (AMD EPYC).", "single points in HSE06, DD-PBE0, HISS, with the search for lower states, in our DFT code, 3 runs (156 atoms): 39 to 107 s each on one H100.", "HSE06 relaxation and single point, in our DFT code, 3 runs (156 atoms): 24 to 40 s each on one H100.", "r²SCAN force constants by finite differences, in our DFT code, 3 runs (156 atoms): 152 to 362 s each on 8 vCPUs (AMD EPYC).", "the molecule N₂ in each method, with its modes, in our DFT code (2 atoms): 216 s on 8 vCPUs (Intel Xeon).", "the molecule O₂ in each method, in our DFT code (2 atoms): 50 s on one H200.", "rough r²SCAN relaxations of a search, in our DFT code (156 atoms): 44 s on 8 vCPUs (AMD EPYC).", "r²SCAN relaxation and single point, in our DFT code (156 atoms): 14 s on one H200.", "single points in HSE06, DD-PBE0, HISS, with the search for lower states, in our DFT code (156 atoms): 47 s on one H200.", "HSE06 relaxation and single point, in our DFT code (156 atoms): 18 s on one H200.", "single points in r²SCAN, HSE06, DD-PBE0, HISS, with the search for lower states, in our DFT code (156 atoms): 105 s on one H200.", "single points in HSE06, with the search for lower states, in our DFT code (156 atoms): 33 s on one H200."]}